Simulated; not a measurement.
{"formula": "UI4Br", "space_group": "P-1", "property": "electric field gradients and quadrupole couplings", "method": {"name": "r²SCAN+rVV10", "program": "dft", "known_error": "In our tests on 74 crystals, none a known magnet or with a U, 83 quadrupole couplings lay typically 10% from the measured ones, but small ones can be far off, and in four salts with nearly degenerate d orbitals Fe's Mössbauer splittings were mostly 1.6 to 3 times too large."}, "notes": ["The gradients are for atoms at rest. Vzz is the tensor's principal value of largest size. A coupling is the size of eQVzz/h, for the isotope's tabulated quadrupole moment Q (Stone, IAEA, INDC(NDS)-0833, 2021). A site's number counts its element's sites in the structure's order.", "Spin–orbit coupling is left out, which can move the gradients at and beside U and I. In our tests it moved some heavy elements' by next to nothing, and Bi's in Bi₂Se₃ by over half.", "The gradients are those of the magnetic state, whose order, uneven filling of the orbitals or slight distortion can give a site a gradient or an asymmetry that the structure's symmetry forbids. Where it makes a site's atoms differ, the largest is given. An NQR line leaves out the hyperfine field of that order, which would split it.", "The remaining notes are on the crystal's structure and ground state.", "A partly filled 5f shell has several states in r²SCAN, and a calculation can end in one that is up to 0.1 eV per atom above the lowest, with another gap and another ranking of the magnetic orders.", "The ground state's moments on uranium are the spins alone, without the orbital moments that spin–orbit coupling brings. The real moments on uranium, and their order, may be quite different, or they may vanish.", "r²SCAN puts the filled 5f levels of uranium too high and the empty ones too low, so the real gap may be much wider than r²SCAN's, as it was by 1.5 to 2 eV in our tests of three dioxides.", "With spin–orbit coupling a gap in r²SCAN+rVV10 is usually too narrow, so it needn't be nearer the real one than the gap without.", "r²SCAN+rVV10 can choose the wrong magnetic order, or give one to a crystal that really has none."], "caution": "Some of these results are doubtful; see the notes after them.", "structure": {"cell": {"a": 7.234, "b": 7.88, "c": 10.622, "alpha": 109.43, "beta": 89.23, "gamma": 116.64}, "sites": [["U", "2i", 0.0994, 0.2144, 0.222], ["I", "2i", 0.1267, 0.5966, 0.841], ["I", "2i", 0.2667, 0.2007, 0.9515], ["I", "2i", 0.3182, 0.002, 0.2556], ["I", "2i", 0.4603, 0.6031, 0.3479], ["Br", "2i", 0.0709, 0.8106, 0.5608]], "relaxed_in": "r²SCAN+rVV10", "starting_structure": "a guess, made by putting other elements into another crystal's structure, and relaxing or resizing it with learned potentials"}, "values": {"sites": {"U": {"Vzz_1e21_V_per_m2": null}, "I1": {"Vzz_1e21_V_per_m2": 14.6, "asymmetry": 0.09, "isotope": "127I", "quadrupole_coupling_size_MHz": 243, "highest_NQR_line_MHz": 72.7}, "I2": {"Vzz_1e21_V_per_m2": -23.7, "asymmetry": 0.33, "isotope": "127I", "quadrupole_coupling_size_MHz": 395, "highest_NQR_line_MHz": 116}, "I3": {"Vzz_1e21_V_per_m2": 14.9, "asymmetry": 0.13, "isotope": "127I", "quadrupole_coupling_size_MHz": 247, "highest_NQR_line_MHz": 73.9}, "I4": {"Vzz_1e21_V_per_m2": 10.6, "asymmetry": 0.7, "isotope": "127I", "quadrupole_coupling_size_MHz": 176, "highest_NQR_line_MHz": 48.9}, "Br": {"Vzz_1e21_V_per_m2": 6.15, "asymmetry": 0.82, "Vzz_axis": "towards a neighbouring U", "isotope": "79Br", "quadrupole_coupling_size_MHz": 45.9, "highest_NQR_line_MHz": 25.4}}}, "ground_state": {"method": "r²SCAN+rVV10", "program": "dft", "energy_above_hull_meV_per_atom": 11, "magnetic_order": "antiferromagnetic"}, "notes_on_the_results": {"notes": ["In 10²¹ V/m², Vzz comes out as −14.4 (asymmetry 0.82) at U. That isn't given as a value, since the f shell may be partly filled, and this calculation can't be relied on for which of its orbitals are filled.", "By Löwdin's projections, Br's p orbital along the axis of Vzz holds 1.65 electrons, and the two across it 1.76 each on average. These counts move charge from anions to cations, so they compare only between sites with like neighbours, and to about 0.03 electron. In our tests an imbalance of under 0.2 electron followed the gradient poorly.", "Where the asymmetry is near 1, Vzz's sign and axis say little.", "The remaining notes are on the crystal's structure and ground state.", "The crystal's relaxation moved far from the starting structure.", "The ground state's band edges weren't searched for again with spin–orbit coupling, so its gap with that may be too wide."]}, "run_times": {"this_property": ["r²SCAN+rVV10 single point with electric field gradients (24 atoms, 48 k-points, spin-polarised): 6.7 min on 16 vCPUs (Intel Xeon).", "r²SCAN+rVV10 single point (24 atoms, 48 k-points, spin-polarised): 10 min on 16 vCPUs (Intel Xeon).", "Together these used 4.6 vCPU-hours."]}}